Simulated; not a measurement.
{"formula": "Cs3AuO", "space_group": "P6_3/mmc", "property": "phonon spectrum", "method": {"name": "harmonic phonons by finite displacements in r²SCAN+rVV10", "program": "The DFT code for the forces and phonopy 4.13 for the interpolation, with our own scripts for the force constants and sums", "known_error": "In our tests of r²SCAN on insulators without moments, the highest optical frequency at Γ, without any longitudinal shift, was typically 1.3% from the measured one (91 crystals) and the entropy at 298 K 1.2% (62), with nine in ten within about 6 and 4%, but one soft polar mode was 30% too low."}, "notes": ["The force constants are from frozen waves at 4 distinct wavevectors, on a superlattice that is at least 13 Å across.", "The LO–TO splitting is from Born charges and ε∞ found by perturbation theory with r²SCAN.", "The sums over the modes are given whether or not the crystal survives to each temperature, and leave out anharmonicity and thermal expansion.", "An instability between the calculated wavevectors could be missed, as could a weak one to a uniform strain.", "The Debye temperature is that of a Debye spectrum with the same mean frequency, and can lie far from the usual one, which rests on the sound waves.", "The dispersion's lines are in the reciprocal axes of the conventional cell, and run from Γ up to the wave that doubles the primitive cell. A point with * is interpolated, which is least sure for the lowest branches, and can make a real mode imaginary. At ζ = 0 the longitudinal modes have their shift for that direction.", "The values leave out spin–orbit coupling.", "The remaining notes are on the crystal's structure and ground state.", "In our tests on compounds of Rh, Ir, Pd, Pt or Au with oxygen or a halogen, the gap in r²SCAN+rVV10 was typically 30 to 50% narrower than HSE06's, which may itself be too wide."], "caution": "Some of these results are doubtful; see the notes after them.", "structure": {"cell": {"a": 7.7, "c": 6.928}, "sites": [["Cs", "6h", 0.8376, 0.6752, 0.25], ["Au", "2c", "1/3", "2/3", 0.25], ["O", "2a", 0, 0, 0]], "relaxed_in": "r²SCAN+rVV10", "starting_structure": "a measured one from the Crystallography Open Database"}, "values": {"has_imaginary_modes": null, "highest_frequency_cm-1": 337, "optical_frequencies_at_gamma_cm-1": [21, 23, 26, 29, 29, 33, 39, 39, 45, 45, 51, 51, 52, 52, 72, 72, 81, 81, 88, 106, 125, 172, 172, 208, 263, 263, 337], "frequencies_at_zone_boundary_cm-1": {"M": [8, 22, 23, 23, 27, 34, 34, 35, 38, 44, 47, 48, 49, 52, 52, 54, 59, 62, 71, 75, 87, 95, 96, 117, 171, 174, 206, 257, 304, 322], "A": [18, 18, 18, 18, 24, 24, 28, 28, 38, 38, 38, 38, 58, 58, 58, 58, 62, 62, 73, 73, 73, 73, 117, 117, 223, 223, 223, 223, 309, 309], "L": [22, 22, 25, 25, 31, 31, 35, 35, 41, 41, 45, 45, 57, 57, 61, 61, 63, 63, 71, 71, 74, 74, 108, 108, 219, 219, 232, 232, 283, 283]}, "dispersion_cm-1": {"(ζ, 0, 0)": {"ζ = 0": [0, 0, 0, 21, 23, 26, 29, 29, 33, 39, 45, 45, 46, 51, 51, 52, 52, 72, 73, 81, 81, 88, 106, 125, 172, 172, 208, 263, 314, 337], "ζ = 1/4*": [6, 15, 23, 24, 26, 27, 31, 33, 35, 41, 45, 46, 46, 51, 52, 53, 55, 68, 73, 79, 85, 87, 103, 121, 171, 173, 207, 260, 310, 329], "ζ = 1/2": [8, 22, 23, 23, 27, 34, 34, 35, 38, 44, 47, 48, 49, 52, 52, 54, 59, 62, 71, 75, 87, 95, 96, 117, 171, 174, 206, 257, 304, 322]}, "(ζ, ζ, 0)": {"ζ = 0": [0, 0, 0, 21, 23, 26, 29, 29, 33, 39, 45, 45, 46, 51, 51, 52, 52, 72, 73, 81, 81, 88, 106, 125, 172, 172, 208, 263, 314, 337], "ζ = 1/3*": [9, 22, 22, 28, 32, 32, 37, 41, 41, 41, 46, 46, 46, 54, 54, 55, 55, 65, 65, 86, 89, 89, 92, 115, 172, 172, 206, 282, 282, 317], "ζ = 1/2": [8, 22, 23, 23, 27, 34, 34, 35, 38, 44, 47, 48, 49, 52, 52, 54, 59, 62, 71, 75, 87, 95, 96, 117, 171, 174, 206, 257, 304, 322]}, "(0, 0, ζ)": {"ζ = 0": [0, 0, 0, 21, 23, 29, 29, 30, 33, 39, 39, 45, 45, 51, 51, 52, 52, 72, 72, 81, 81, 88, 106, 125, 172, 172, 263, 263, 287, 337], "ζ = 1/4*": [9, 9, 21, 23, 23, 27, 27, 31, 38, 38, 39, 41, 41, 50, 50, 61, 61, 73, 73, 76, 76, 80, 111, 122, 189, 189, 252, 252, 293, 328], "ζ = 1/2": [18, 18, 18, 18, 24, 24, 28, 28, 38, 38, 38, 38, 58, 58, 58, 58, 62, 62, 73, 73, 73, 73, 117, 117, 223, 223, 223, 223, 309, 309]}}, "density_of_states": {"bin_width_cm-1": 20, "percent_of_modes": [3, 29, 20, 18, 4, 6, 0, 0, 2, 3, 2, 3, 3, 2, 2, 2, 1]}, "mean_frequency_cm-1": 90, "mean_frequency_by_element_cm-1": {"Cs": 62, "Au": 30, "O": 235}, "debye_temperature_of_the_mean_frequency_K": 173, "widest_gap_cm-1": 46, "branch_groups": [{"branches": 24, "range_cm-1": [0, 125], "kinetic_energy_percent": {"Cs": 74, "Au": 25}}, {"branches": 6, "range_cm-1": [171, 337], "kinetic_energy_percent": {"O": 95}}], "zero_point_energy_meV_per_atom": 16.8, "vibrational_free_energy_meV_per_atom": {"50 K": 13, "100 K": 1, "200 K": -39, "298 K": -90, "600 K": -291, "1000 K": -617}, "vibrational_entropy_J_per_K_mol_atoms": {"50 K": 16.6, "100 K": 29.6, "200 K": 45.1, "298 K": 54.7, "600 K": 71.9, "1000 K": 84.6}, "isochoric_heat_capacity_J_per_K_mol_atoms": {"50 K": 16.6, "100 K": 20.9, "200 K": 23.5, "298 K": 24.3, "600 K": 24.8, "1000 K": 24.9}, "isochoric_specific_heat_at_298_K_J_per_g_K": 0.198, "mean_on_site_force_constant_N_per_m": {"Cs": 39, "Au": 12, "O": 56}, "rms_displacement_along_one_axis_at_298_K_Å": null, "rms_displacement_along_one_axis_at_0_K_Å": null, "rms_displacement_by_axis_at_298_K_Å": null}, "ground_state": {"method": "r²SCAN+rVV10", "program": "dft", "energy_above_hull_meV_per_atom": 0, "magnetic_order": "none"}, "notes_on_the_results": {"notes": ["The optical frequencies at Γ are without the shift of the longitudinal modes, which takes none above the highest.", "The zone's boundary is listed only where a wave doubles the cell. The softest mode there has 92% of its kinetic energy on Cs, and moves the atoms mostly along c.", "A mode at Γ or on the zone's boundary is too soft, beside the calculation's noise, to be sure of its frequency or that it's real, so the displacements are unsettled and may be far off, and the sums at 50 to 200 K are less sure than the rest.", "The remaining notes are on the crystal's structure and ground state.", "Its volume ends 5% smaller than in the measured structure from which it began, which is beyond the usual error."]}, "run_times": {"this_property": ["r²SCAN+rVV10 single point (10 atoms, 96 k-points): 14 s on 4 vCPUs (AMD EPYC).", "r²SCAN+rVV10 single point, 21 runs: from 11 s (10 atoms, 96 k-points) to 33 s (20 atoms, 48 k-points) on 16 vCPUs (AMD EPYC), summing to 7.8 min.", "r²SCAN DFPT permittivity and Born charges with their ground state (10 atoms, 4×4×4 k-mesh, further k-points of its own for the field's response): 18 s on 16 vCPUs (AMD EPYC).", "phonopy, phonon spectrum and thermal properties from given force constants (10 atoms): 2 s on 4 vCPUs (AMD EPYC).", "phonopy, phonon density of states from given force constants (10 atoms): 2 s on 4 vCPUs (AMD EPYC).", "phonopy, phonon dispersion from given force constants (10 atoms): 2 s on 4 vCPUs (AMD EPYC).", "Together these used 2.2 vCPU-hours."]}}